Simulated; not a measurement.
{"formula": "CsSmTiS4", "space_group": "P2_1/m", "property": "effective masses", "method": {"name": "r²SCAN+rVV10 without spin–orbit coupling or phonons, as the bare bands' conductivity masses, averaged over each edge's carriers at 300 K", "program": "Our DFT code and BoltzTraP2 26.3.1", "known_error": "We have no test with 4f electrons in the core, and in our tests against HSE06 with spin–orbit coupling, r²SCAN's mean masses were 8% off for the electrons of 12 semiconductors and 13% off for the holes of nine, which were mostly too light."}, "notes": ["A carrier's mass is the harmonic mean over directions.", "The distance to the next band is the least at one k-point, among the states within 0.1 eV of the edge.", "Real 4f levels, which are left out, can lie within the gap, and then take the place of a band edge.", "Coordinates of k are in the reciprocal axes of the conventional cell.", "The remaining notes are on the crystal's structure and ground state.", "Sm is calculated as trivalent, with its 4f electrons held in the core, so their moment and levels are left out. Its PAW file is pslibrary's, regenerated with an added f projector that was set by agreement with VASP.", "Sm's empty 4f level may really lie below the conduction band, and narrow the gap.", "The gap in r²SCAN+rVV10 is usually too narrow, unless a real 4f level lies inside it."], "values": {"electron_mass_mₑ": 2.3, "electron_masses_by_direction_mₑ": {"along b": 1.0, "at 18° from a": 5.3, "at 18° from the normal to the ab plane": 6.3}, "electron_density_of_states_mass_mₑ": 4.1, "effective_density_of_conduction_states_at_300_K_per_cm3": 2.1e+20, "conduction_bottom_at": "near k = (0.3, 0, −0.02)", "distance_to_the_next_conduction_band_eV": 0.05, "hole_mass_mₑ": 1.4, "hole_masses_by_direction_mₑ": {"along b": 0.55, "at 8° from the normal to the bc plane": 4.6, "at 8° from c": 14}, "hole_density_of_states_mass_mₑ": 3.2, "effective_density_of_valence_states_at_300_K_per_cm3": 1.5e+20, "valence_top_at": "near k = (0.32, 0, 0.27)", "distance_to_the_next_valence_band_eV": 0.08}, "structure": {"cell": {"a": 6.624, "b": 6.739, "c": 9.445, "beta": 109.36}, "sites": [["Cs", "2e", 0.2312, 0.25, 0.4402], ["Sm", "2e", 0.2802, 0.25, 0.9549], ["Ti", "2e", 0.7207, 0.25, 0.8329], ["S", "2e", 0.9236, 0.25, 0.6852], ["S", "2e", 0.9345, 0.25, 0.0695], ["S", "4f", 0.487, 0.5052, 0.8009]], "relaxed_in": "r²SCAN+rVV10", "starting_structure": "a calculated one from the Alexandria database"}, "ground_state": {"method": "r²SCAN+rVV10", "program": "our DFT code", "energy_above_hull_meV_per_atom": 21, "magnetic_order_without_4f_moments": "none"}, "run_times": {"this_property": ["Our DFT code, r²SCAN+rVV10 single point with band energies, 5 runs (14 atoms, 24 k-points): from 17 s (bands at 48 k-points) to 34 s (bands at 320 k-points) on 16 vCPUs (Intel Xeon), summing to 2.1 min.", "Our DFT code, r²SCAN+rVV10 single point with band energies (14 atoms, 24 k-points, bands at 2 k-points): 21 s on 4 vCPUs (Intel Xeon).", "BoltzTraP2, band interpolation and Boltzmann transport (14 atoms, 8 bands, 500 irreducible k-points): 7 s on 4 vCPUs (AMD EPYC).", "Together these used 35 vCPU-minutes."]}}